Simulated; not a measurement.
{"formula": "Ca2B2O5", "space_group": "P2_12_12_1", "property": "relaxed structure and formation energy", "method": {"name": "r²SCAN", "program": "dft", "known_error": "On oxides and halides in our tests, it missed measured formation enthalpies by 0.07 eV per atom and volumes by 1% on average. Its competing phases and elements may have used any of our builds. Put on one zero, their energies agreed within 0.13 meV per atom in nine of ten, but about one magnetic run in fifty ended in another state."}, "notes": ["A learned potential took the relaxation's first steps, and DFT finished it. No distortion of lower symmetry was looked for, except any that an order of spins or orbitals brings, so the crystal may be unstable against one.", "The hull is built from a list of measured and predicted phases of these elements, in the same method. Most of those were relaxed by a learned potential and then loosely by DFT, which in a few left the potential's cell as it was.", "A label such as Ca1 counts that element's sites, in the structure's order.", "The formation energy is relative to fcc Ca, α-rhombohedral B and O₂ molecules.", "The gap in r²SCAN is typically 20 to 30% too narrow, by our tests."], "structure": {"cell": {"a": 3.545, "b": 6.342, "c": 19.217}, "sites": [["Ca", "4a", 0.2045, 0.1988, 0.2893], ["Ca", "4a", 0.2027, 0.058, 0.5619], ["B", "4a", 0.1439, 0.4984, 0.5825], ["B", "4a", 0.1845, 0.2841, 0.8437], ["O", "4a", 0.0019, 0.2019, 0.9039], ["O", "4a", 0.1879, 0.5154, 0.3523], ["O", "4a", 0.2007, 0.4422, 0.5153], ["O", "4a", 0.2072, 0.3596, 0.635], ["O", "4a", 0.2094, 0.1745, 0.7832]], "relaxed_in": "r²SCAN", "before_relaxation": {"source": "a measured one from the Crystallography Open Database", "space_group": "P2_12_12_1", "cell": {"a": 3.556, "b": 6.352, "c": 19.253}, "sites": [["Ca", "4a", 0.2024, 0.201, 0.2895], ["Ca", "4a", 0.2026, 0.0531, 0.5615], ["B", "4a", 0.1426, 0.4967, 0.5821], ["B", "4a", 0.1863, 0.2819, 0.8433], ["O", "4a", 0.0037, 0.1995, 0.9037], ["O", "4a", 0.1843, 0.5185, 0.3519], ["O", "4a", 0.2014, 0.4442, 0.5153], ["O", "4a", 0.205, 0.3569, 0.6345], ["O", "4a", 0.2079, 0.1718, 0.7824]]}}, "values": {"formation_energy_eV_per_atom": -3.066, "energy_above_hull_meV_per_atom": 0, "cohesive_energy_eV_per_atom": 6.48, "band_gap_eV": 5.4, "gap_is_direct": false, "least_direct_gap_eV": 5.52, "density_g_per_cm3": 2.79, "volume_Å3_per_atom": 12.0, "magnetic_order": "none", "dimensions_of_bonding": 3, "is_polar": false, "nearest_neighbours_Å": {"B–O": 1.35, "Ca–O": 2.31}, "neighbours": {"Ca1": "6 O at 2.32 to 2.41 Å [CaO₆ octahedron, angles 77 to 114°]", "Ca2": "7 O at 2.31 to 2.60 Å", "B1 and B2": "3 O at 1.35 to 1.42 Å", "O1": "2 B at 1.41 and 1.42 Å (131° apart) and 1 Ca at 2.46 Å", "O2, O4 and O5": "1 B at 1.36 Å and 3 Ca at 2.32 to 2.50 Å", "O3": "1 B at 1.35 Å and 3 Ca (1 at 2.31, 1 at 2.32 and 1 at 2.60 Å)"}, "shortest_distances_of_other_pairs_Å": {"Ca–B": 2.83, "Ca–Ca": 3.54}, "lowest_mixture_of_other_formulas": [{"formula": "Ca3(BO3)2", "space_group": "R-3c", "share_of_atoms": 0.611, "formation_energy_eV_per_atom": -3.146, "structure_is_from": "the Materials Project"}, {"formula": "CaB2O4", "space_group": "Pccn", "share_of_atoms": 0.389, "formation_energy_eV_per_atom": -2.935, "structure_is_from": "the Materials Project"}], "energy_above_that_mixture_meV_per_atom": -2}, "measured": ["Measured at an unlisted temperature: a = 3.556 Å, b = 6.352 Å and c = 19.253 Å (Kusachi et al., Mineralogical Magazine 77, 93, 2013; COD 9017593). The relaxed volume is 0.7% smaller. In the measured cell, the relaxed fractional coordinates put every atom within 0.04 Å of its measured place.", "Measured on Ca2B2O5 (P21/c): density 2.85 g/cm³.", "Measured on Ca2B2O5 (α): formation enthalpy -2722.9 kJ/mol (298 K).", "Measured on Ca2B2O5 (phase not stated): formation enthalpy -651.6 kcal/mol (298 K).", "Measured: volume 12.08 Å³/atom (diffraction)."], "notes_on_the_results": {"notes": ["Through its 6 O, Ca1 shares edges with 4 Ca, and corners with 4 Ca (Ca–O–Ca 106 to 117°) and 6 B. Through its 7 O, Ca2 shares edges with 6 Ca and 2 B, and corners with 4 B. Through its 3 O, each B shares an edge with 1 Ca, and corners with 5 Ca and 1 B (B–O–B 131°).", "Another structure of this formula, a measured one (COD 9017592) in space group P2_1/c, is level with the crystal, and has nearly the same volume.", "The relaxed crystal is itself among the listed phases, one from the Materials Project, and the Materials Project or the COD lists a sample in its space group.", "No moments survive from a start with parallel spins.", "The band gap is indirect, from the zone-boundary point k = (0, 0.5, 0.5) to Γ. The least direct gap lies at Γ. Here k is in the reciprocal axes of the conventional cell."]}, "run_times": {"relaxation_and_ground_state": ["The learned potential PET-MAD, first guess at the structure, which DFT may not use (36 atoms): 17 s on 4 vCPUs (AMD EPYC).", "r²SCAN single point (36 atoms, 24 k-points, spin-polarised): 53 s on 4 vCPUs (AMD EPYC).", "r²SCAN single point (36 atoms, 90 k-points): 25 s on 16 vCPUs (AMD EPYC).", "r²SCAN relaxation (36 atoms, 24 k-points, 5 steps): 13 s on 16 vCPUs (AMD EPYC).", "r²SCAN single point with band energies, 2 runs (36 atoms, 24 k-points): 15 s (bands at 16 k-points) and 35 s (bands at 57 k-points) on 16 vCPUs (AMD EPYC).", "Together these used 28 vCPU-minutes."]}}